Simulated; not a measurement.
{"formula": "AgAl4", "space_group": "I4/mmm", "property": "relaxed structure and formation energy", "method": {"name": "r²SCAN", "program": "dft", "known_error": "On alloys and other crystals with few anions or none in our tests, it missed measured formation enthalpies by 0.05 eV per atom and volumes by 1.5% on average. Its competing phases and elements may have used any of our builds. Put on one zero, their energies agreed within 0.13 meV per atom in nine of ten, but about one magnetic run in fifty ended in another state."}, "notes": ["A learned potential took the relaxation's first steps, and DFT finished it. No distortion of lower symmetry was looked for, except any that an order of spins or orbitals brings, so the crystal may be unstable against one.", "The hull is built from a list of measured and predicted phases of these elements, in the same method. Most of those were relaxed by a learned potential and then loosely by DFT, which in a few left the potential's cell as it was.", "In our tests the cohesive energies of 22 transition metals missed by 0.4 eV per atom on average, and a compound carries its elements' errors in proportion.", "The states at the Fermi level are averaged over about 0.1 eV.", "A label such as Al1 counts that element's sites, in the structure's order.", "The formation energy is relative to fcc Ag and fcc Al."], "caution": "Some of these results are doubtful; see the notes after them.", "structure": {"cell": {"a": 2.864, "c": 19.718}, "sites": [["Ag", "2a", 0, 0, 0], ["Al", "4e", 0, 0, 0.2003], ["Al", "4e", 0, 0, 0.3992]], "relaxed_in": "r²SCAN", "before_relaxation": {"source": "a calculated one from the Alexandria database", "space_group": "I4/mmm", "cell": {"a": 2.915, "c": 19.606}, "sites": [["Ag", "2a", 0, 0, 0], ["Al", "4e", 0, 0, 0.2009], ["Al", "4e", 0, 0, 0.3985]]}}, "values": {"formation_energy_eV_per_atom": 0.009, "energy_above_hull_meV_per_atom": 26, "cohesive_energy_eV_per_atom": 3.44, "band_gap_eV": 0.0, "states_at_fermi_level_per_eV_per_atom": 0.35, "unenhanced_sommerfeld_coefficient_mJ_per_K2_per_mol_of_atoms": 0.82, "density_g_per_cm3": 4.43, "volume_Å3_per_atom": 16.17, "magnetic_order": "none", "dimensions_of_bonding": 3, "is_polar": false, "nearest_neighbours_Å": {"Al–Al": 2.82, "Ag–Al": 2.84}, "neighbours": {"Ag": "8 Al at 2.84 Å and 4 Ag at 2.86 Å [cuboctahedron]", "Al1": "12 Al (8 at 2.82 and 4 at 2.86 Å) [cuboctahedron]", "Al2": "8 Al (4 at 2.82 and 4 at 2.86 Å) and 4 Ag at 2.84 Å [cuboctahedron]"}, "lowest_mixture_of_other_formulas": [{"formula": "Al", "share_of_atoms": 0.6}, {"formula": "AgAl", "space_group": "Pmmn", "share_of_atoms": 0.4, "formation_energy_eV_per_atom": -0.043, "structure_is_from": "Alexandria"}], "energy_above_that_mixture_meV_per_atom": 26}, "notes_on_the_results": {"notes": ["Another structure of this formula, one from Alexandria in space group R-3m, lies 16 meV per atom below the crystal. That structure has a formation energy of −0.007 eV per atom and 16.2 Å³ per atom, and is listed with 5 atoms in its primitive cell. On its own mesh of k-points, that structure's gap is zero in r²SCAN.", "No moments survive from a start with parallel spins."]}, "run_times": {"relaxation_and_ground_state": ["The learned potential PET-MAD, first guess at the structure, which DFT may not use (5 atoms): 10 s on 4 vCPUs (Intel Xeon).", "r²SCAN single point, 4 runs (5 atoms): from 6 s (400 k-points, light settings) to 11 s (128 k-points, spin-polarised) on 4 vCPUs (Intel Xeon), summing to 33 s.", "r²SCAN relaxation, 2 runs (5 atoms): 9 s (484 k-points, 5 steps) and 12 s (1,152 k-points, 4 steps) on 4 vCPUs (Intel Xeon).", "r²SCAN single point with band energies (5 atoms, 675 k-points, bands at 245 k-points): 11 s on 4 vCPUs (Intel Xeon).", "Together these used 5.0 vCPU-minutes."]}}